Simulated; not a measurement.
{"film": "amorphous InGaZnO₄ of low density (5.53 g/cm³)", "defect": "none", "method": "Plane-wave PAW DFT in VASP 6.6.1, with the potentials In_d, Ga_d_GW, Zn, O and H, at 450 eV, in a periodic amorphous cell of about 72 metal atoms, made self-consistent at the one k-point (¼, ¼, ¼). Each run begins with a rough one in PBEsol, which in a charged cell gives a BRMIX warning, as it starts from neutral atoms. Every run is a single point at a structure that r²SCAN relaxed in our DFT code, in a cell that a learned potential had quenched. The O K edge is the absorption of X-rays by one O's 1s electron, in the dipole approximation, as the mean of three polarisations. The cell is made self-consistent, without spin, with a whole 1s electron or half of one taken from that O and from the cell, in the meta-GGA r²SCAN or LAK. With that density held, the empty levels are found at four special k-points. A line's energy is its level, plus the cost in total energy of the whole hole in the same functional, plus one constant for each method, which puts crystalline ZnO's highest peak at 537.6 eV, the median of seven published spectra, which span 1.1 eV. Lines are Gaussians, 1 eV wide at half height, and there are no vibrations or excitations of a second electron. Everything is for 528 to 548 eV. The edge is where the cross-section first reaches 0.25 Mb, the mean energy is weighted by it, and a peak is a maximum that stands out by 3% of the highest. An initial-state shift is the depth of r²SCAN's 1s level with no hole, less the mean in the perfect cell. The O were drawn at random. In, Ga and Zn count as bonded to O within 2.65, 2.35 and 2.5 Å, and to H within 2.45, 2.2 and 2.25, and H to O within 1.3.", "film's_making": "The film is modelled by 8 cubic, periodic and stoichiometric cells of 168 atoms, with no surface and no hydrogen of their own. A learned potential cooled each from a melt, at 10 K/ps from 1,900 to 700 K, in a swollen box that it then released, which left it less dense, with wider voids. r²SCAN relaxed the cells to zero pressure, though a cube keeps a shear stress of about 1 GPa, and aged them: it put a vacancy (neutral, and +2) or a proton at each O, or a hydride beside each metal atom, relaxed, undid that and relaxed again, and kept any form that was over 0.04 eV lower with no O–O or metal–metal bond. A wider search can still find lower ones. A sputtered or ALD film isn't made so, and its structure may differ.", "known_errors": "At three sites in r²SCAN with a whole hole, a 3×3×3 mesh in place of the four k-points changed the cross-section by 1% on average, and moved the edge and peaks by at most 0.1 eV, though a faint peak can come or go. No larger cell was tried, and no second code has repeated a spectrum.", "lab_check": "Six measured peaks of crystalline β-Ga₂O₃, In₂O₃ and Mg(OH)₂ were compared with our nearest ones. On the scale that we had fixed beforehand, from the highest peaks of ZnO and MgO, r²SCAN's with a whole hole were 1.0 eV off on average, or 30% of the peaks' spacing, which misses our bar of 15%. That matched different peaks of MgO, so after seeing the spectra we set the scale here on ZnO alone. On it the miss is 0.5 eV (15%) with a whole hole in either functional, which is no fresh test. Half a hole does as well on the oxides, but gives no separate first peak in the hydroxide. The heights weren't checked, and we found no measured spectrum of a film like these or of a defect.", "series": "O K edges: perfect cells of amorphous InGaZnO₄ of low density (5.53 g/cm³)", "cell": {"name": "cell 7", "atoms": "In24 Ga24 Zn24 O96", "side_Å": 13.14, "film's_density_g/cm³": 5.53}, "atoms": [{"O": "atom 154", "neighbours_(and_how_many_O_each_metal_has)": "Ga at 1.83 Å (5 O), Zn at 1.90 Å (4 O), Zn at 1.91 Å (4 O)", "initial-state_shift_in_r²SCAN_eV": -0.47, "cross-section_in_Mb_at_every_0.5_eV_from_528_eV": {"r²SCAN, whole hole": "0.00 0.00 0.00 0.00 0.00 0.01 0.05 0.12 0.22 0.33 0.50 0.76 1.00 1.09 1.00 0.86 0.82 0.88 0.78 0.66 0.61 0.58 0.56 0.55 0.54 0.53 0.58 0.61 0.56 0.46 0.36 0.33 0.31 0.31 0.32 0.37 0.43 0.46 0.44 0.43 0.43"}, "peaks_in_eV_(and_Mb)": {"r²SCAN, whole hole": "534.4 (1.09), 536.5 (0.88), 541.4 (0.61)", "r²SCAN, half a hole": "534.8 (1.09), 536.6 (0.99), 541.5 (0.77)", "LAK, whole hole": "534.1 (1.01), 536.4 (0.86), 541.4 (0.59)"}, "edge_eV": {"r²SCAN, whole hole": 532.14, "r²SCAN, half a hole": 532.32, "LAK, whole hole": 531.91}, "mean_energy_eV": {"r²SCAN, whole hole": 538.83, "r²SCAN, half a hole": 539.17, "LAK, whole hole": 538.73}}, {"O": "atom 95", "neighbours_(and_how_many_O_each_metal_has)": "Ga at 1.89 Å (5 O), Zn at 2.02 Å (4 O), In at 2.04 Å (5 O)", "initial-state_shift_in_r²SCAN_eV": -0.03, "cross-section_in_Mb_at_every_0.5_eV_from_528_eV": {"r²SCAN, whole hole": "0.00 0.00 0.00 0.00 0.01 0.04 0.12 0.20 0.33 0.54 0.82 1.02 1.00 0.87 0.75 0.64 0.61 0.63 0.64 0.58 0.52 0.57 0.66 0.70 0.69 0.66 0.63 0.59 0.52 0.43 0.37 0.36 0.37 0.36 0.35 0.34 0.33 0.34 0.34 0.32 0.32"}, "peaks_in_eV_(and_Mb)": {"r²SCAN, whole hole": "533.7 (1.03), 539.6 (0.70)", "r²SCAN, half a hole": "533.9 (1.08), 536.8 (0.79), 540.8 (0.82)", "LAK, whole hole": "533.5 (1.03), 536.9 (0.61), 539.5 (0.66)"}, "edge_eV": {"r²SCAN, whole hole": 531.72, "r²SCAN, half a hole": 531.64, "LAK, whole hole": 531.67}, "mean_energy_eV": {"r²SCAN, whole hole": 538.53, "r²SCAN, half a hole": 538.76, "LAK, whole hole": 538.45}}, {"O": "atom 72", "neighbours_(and_how_many_O_each_metal_has)": "Zn at 1.96 Å (4 O), Zn at 2.09 Å (4 O), In at 2.11 Å (5 O), In at 2.30 Å (5 O)", "initial-state_shift_in_r²SCAN_eV": 0.51, "cross-section_in_Mb_at_every_0.5_eV_from_528_eV": {"r²SCAN, whole hole": "0.00 0.00 0.00 0.00 0.00 0.01 0.06 0.16 0.41 0.74 0.86 0.88 1.04 1.04 0.83 0.69 0.70 0.77 0.89 0.97 0.88 0.68 0.54 0.48 0.43 0.38 0.35 0.33 0.32 0.33 0.32 0.29 0.29 0.30 0.32 0.32 0.30 0.31 0.35 0.37 0.37"}, "peaks_in_eV_(and_Mb)": {"r²SCAN, whole hole": "534.2 (1.08), 537.5 (0.97)", "r²SCAN, half a hole": "534.1 (1.10), 537.4 (1.21)", "LAK, whole hole": "534.1 (1.07), 537.4 (0.91), 545.1 (0.32)"}, "edge_eV": {"r²SCAN, whole hole": 531.73, "r²SCAN, half a hole": 531.6, "LAK, whole hole": 531.66}, "mean_energy_eV": {"r²SCAN, whole hole": 538.07, "r²SCAN, half a hole": 538.25, "LAK, whole hole": 538.01}}, {"O": "atom 122", "neighbours_(and_how_many_O_each_metal_has)": "In at 2.09 Å (5 O), In at 2.14 Å (4 O), In at 2.21 Å (5 O), In at 2.21 Å (6 O)", "initial-state_shift_in_r²SCAN_eV": 0.08, "cross-section_in_Mb_at_every_0.5_eV_from_528_eV": {"r²SCAN, whole hole": "0.00 0.00 0.00 0.00 0.00 0.00 0.02 0.10 0.30 0.56 0.76 0.93 1.02 0.97 0.93 0.79 0.68 0.70 0.74 0.76 0.74 0.65 0.55 0.54 0.58 0.61 0.59 0.52 0.42 0.35 0.30 0.27 0.27 0.28 0.28 0.27 0.28 0.30 0.33 0.35 0.36"}, "peaks_in_eV_(and_Mb)": {"r²SCAN, whole hole": "533.9 (1.02), 537.5 (0.76), 540.6 (0.61)", "r²SCAN, half a hole": "534.3 (1.13), 537.6 (0.98), 540.5 (0.84)", "LAK, whole hole": "534.0 (1.04), 537.1 (0.72), 540.7 (0.61)"}, "edge_eV": {"r²SCAN, whole hole": 531.91, "r²SCAN, half a hole": 531.77, "LAK, whole hole": 531.82}, "mean_energy_eV": {"r²SCAN, whole hole": 538.28, "r²SCAN, half a hole": 538.49, "LAK, whole hole": 538.29}}, {"O": "atom 130", "neighbours_(and_how_many_O_each_metal_has)": "In at 2.04 Å (4 O), In at 2.13 Å (5 O), In at 2.16 Å (6 O)", "initial-state_shift_in_r²SCAN_eV": -0.07, "cross-section_in_Mb_at_every_0.5_eV_from_528_eV": {"r²SCAN, whole hole": "0.00 0.00 0.00 0.01 0.06 0.21 0.35 0.58 0.80 0.72 0.62 0.63 0.70 0.67 0.56 0.59 0.67 0.67 0.62 0.58 0.54 0.59 0.67 0.65 0.51 0.39 0.36 0.35 0.36 0.38 0.42 0.44 0.40 0.37 0.35 0.38 0.44 0.47 0.44 0.39 0.37"}, "peaks_in_eV_(and_Mb)": {"r²SCAN, whole hole": "532.1 (0.81), 534.2 (0.71), 536.2 (0.68), 539.2 (0.68), 543.3 (0.44), 546.5 (0.47)", "r²SCAN, half a hole": "531.9 (0.85), 534.1 (0.85), 536.8 (0.74), 539.1 (0.83), 543.1 (0.49), 546.2 (0.52)", "LAK, whole hole": "531.9 (0.71), 534.1 (0.74), 536.1 (0.62), 539.2 (0.63), 543.3 (0.44), 546.3 (0.46)"}, "edge_eV": {"r²SCAN, whole hole": 530.65, "r²SCAN, half a hole": 530.55, "LAK, whole hole": 530.48}, "mean_energy_eV": {"r²SCAN, whole hole": 538.36, "r²SCAN, half a hole": 538.34, "LAK, whole hole": 538.31}}, {"O": "atom 77", "neighbours_(and_how_many_O_each_metal_has)": "Ga at 1.88 Å (4 O), Ga at 1.89 Å (5 O), Ga at 1.93 Å (5 O)", "initial-state_shift_in_r²SCAN_eV": 0.17, "cross-section_in_Mb_at_every_0.5_eV_from_528_eV": {"r²SCAN, whole hole": "0.00 0.00 0.00 0.00 0.00 0.00 0.01 0.02 0.06 0.15 0.30 0.57 0.99 1.26 1.29 1.11 0.89 0.76 0.69 0.67 0.71 0.75 0.78 0.74 0.63 0.59 0.56 0.52 0.47 0.45 0.46 0.45 0.41 0.37 0.37 0.39 0.38 0.33 0.30 0.30 0.31"}, "peaks_in_eV_(and_Mb)": {"r²SCAN, whole hole": "534.8 (1.31), 539.1 (0.78)", "r²SCAN, half a hole": "535.7 (1.29), 538.9 (0.89)", "LAK, whole hole": "534.8 (1.30), 539.2 (0.71)"}, "edge_eV": {"r²SCAN, whole hole": 532.86, "r²SCAN, half a hole": 533.04, "LAK, whole hole": 532.79}, "mean_energy_eV": {"r²SCAN, whole hole": 538.85, "r²SCAN, half a hole": 539.31, "LAK, whole hole": 538.82}}, {"O": "atom 112", "neighbours_(and_how_many_O_each_metal_has)": "Ga at 1.83 Å (4 O), In at 2.14 Å (6 O), Zn at 2.15 Å (4 O), In at 2.59 Å (5 O)", "initial-state_shift_in_r²SCAN_eV": 0.23, "cross-section_in_Mb_at_every_0.5_eV_from_528_eV": {"r²SCAN, whole hole": "0.00 0.00 0.00 0.00 0.00 0.01 0.05 0.15 0.36 0.72 0.95 0.99 0.93 0.76 0.76 0.93 0.94 0.81 0.74 0.75 0.70 0.60 0.55 0.52 0.49 0.44 0.38 0.34 0.32 0.34 0.35 0.30 0.27 0.26 0.30 0.34 0.34 0.35 0.36 0.37 0.39"}, "peaks_in_eV_(and_Mb)": {"r²SCAN, whole hole": "533.5 (0.99), 535.7 (0.96), 542.8 (0.35)", "r²SCAN, half a hole": "533.7 (0.96), 535.7 (1.04), 537.2 (1.06)", "LAK, whole hole": "533.3 (0.98), 535.5 (0.93), 542.9 (0.34)"}, "edge_eV": {"r²SCAN, whole hole": 531.79, "r²SCAN, half a hole": 531.68, "LAK, whole hole": 531.72}, "mean_energy_eV": {"r²SCAN, whole hole": 538.16, "r²SCAN, half a hole": 538.35, "LAK, whole hole": 538.1}}, {"O": "atom 163", "neighbours_(and_how_many_O_each_metal_has)": "Ga at 1.87 Å (4 O), Zn at 1.96 Å (4 O), Zn at 2.02 Å (4 O), Zn at 2.07 Å (4 O)", "initial-state_shift_in_r²SCAN_eV": 0.57, "cross-section_in_Mb_at_every_0.5_eV_from_528_eV": {"r²SCAN, whole hole": "0.00 0.00 0.00 0.00 0.00 0.00 0.00 0.01 0.06 0.18 0.35 0.57 0.91 1.26 1.31 1.20 1.10 1.01 0.89 0.82 0.83 0.76 0.65 0.53 0.45 0.42 0.39 0.38 0.39 0.39 0.41 0.40 0.39 0.41 0.41 0.39 0.37 0.39 0.40 0.38 0.33"}, "peaks_in_eV_(and_Mb)": {"r²SCAN, whole hole": "534.8 (1.33)", "r²SCAN, half a hole": "535.5 (1.30), 546.7 (0.48)", "LAK, whole hole": "534.6 (1.24), 544.7 (0.42)"}, "edge_eV": {"r²SCAN, whole hole": 532.71, "r²SCAN, half a hole": 532.86, "LAK, whole hole": 532.51}, "mean_energy_eV": {"r²SCAN, whole hole": 538.74, "r²SCAN, half a hole": 539.12, "LAK, whole hole": 538.65}}], "mean_spectrum_of_those_atoms": {"cross-section_in_Mb_at_every_0.5_eV_from_528_eV": {"r²SCAN, whole hole": "0.00 0.00 0.00 0.00 0.01 0.04 0.08 0.17 0.32 0.49 0.64 0.79 0.95 0.99 0.93 0.85 0.80 0.78 0.75 0.72 0.69 0.65 0.62 0.59 0.54 0.50 0.48 0.46 0.42 0.39 0.37 0.36 0.34 0.33 0.34 0.35 0.36 0.37 0.37 0.36 0.36", "r²SCAN, half a hole": "0.00 0.00 0.00 0.00 0.02 0.05 0.11 0.22 0.35 0.46 0.57 0.72 0.89 0.96 0.96 0.96 0.94 0.93 0.93 0.92 0.87 0.82 0.79 0.75 0.69 0.66 0.63 0.59 0.55 0.50 0.46 0.43 0.40 0.39 0.40 0.40 0.41 0.42 0.41 0.40 0.40", "LAK, whole hole": "0.00 0.00 0.00 0.00 0.02 0.05 0.10 0.19 0.33 0.50 0.66 0.83 0.96 0.96 0.89 0.81 0.77 0.74 0.71 0.68 0.66 0.61 0.58 0.55 0.52 0.49 0.47 0.44 0.40 0.38 0.37 0.35 0.34 0.33 0.34 0.35 0.35 0.36 0.36 0.35 0.35"}, "peaks_in_eV_(and_Mb)": {"r²SCAN, whole hole": "534.4 (0.99)", "r²SCAN, half a hole": "534.6 (0.97)", "LAK, whole hole": "534.2 (0.97)"}, "edge_eV": {"r²SCAN, whole hole": 531.79, "r²SCAN, half a hole": 531.63, "LAK, whole hole": 531.72}, "mean_energy_eV": {"r²SCAN, whole hole": 538.48, "r²SCAN, half a hole": 538.73, "LAK, whole hole": 538.42}}, "run_times": ["r²SCAN ground state, with core levels and field gradients, in VASP (168 atoms): 681 s on 16 vCPUs (Intel Xeon).", "r²SCAN single point with a core hole, and its absorption at that density, in VASP, 8 runs (168 atoms): 2,024 to 3,126 s each on 16 vCPUs (AMD EPYC, Intel Xeon).", "r²SCAN single point with half a core hole, and its absorption at that density, in VASP, 8 runs (168 atoms): 1,758 to 3,698 s each on 16 vCPUs (AMD EPYC, Intel Xeon).", "LAK single point with a core hole, and its absorption at that density, in VASP, 8 runs (168 atoms): 1,951 to 3,773 s each on 16 vCPUs (AMD EPYC, Intel Xeon).", "LAK ground state, with core levels and field gradients, in VASP (168 atoms): 753 s on 16 vCPUs (Intel Xeon)."]}